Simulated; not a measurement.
{"formula": "ZrPd2P2", "space_group": "P-3m1", "property": "optical response and colour of a metal", "method": {"name": "r²SCAN", "program": "dft", "known_error": "In our tests on 21 metals, its reflectance near 633 nm missed the measured one by 4 percentage points in the median, but by 19 to 28 in copper, TiN and AuAl₂, and in an earlier test by 38 in VN."}, "notes": ["The spectrum is that of independent particles, without local fields or spin–orbit coupling. The free electrons' damping isn't calculated, but taken as 0.1 eV. The transitions between bands are smeared by 0.1 eV, and their lifetimes, which would smooth peaks and dips, are left out.", "A reflectance is a flat surface's at normal incidence, and the colour is that of its mirror reflection in daylight. They and ε are means over polarisations. The film is free-standing and has that mean ε, and the sunlight is AM1.5G. The sphere is far smaller than the wavelength, and a value for a range is a mean over photon energy. The dip is the lowest clear local minimum from 390 to 750 nm, and its place is only rough.", "The lowest plasmon is taken as the first energy at which ε₁ rises through zero with an ε₂ under 2, or under 5 if that zero is sharp. The strongest peak of energy loss can lie far higher. Over 8 eV ε₁ often grazes zero, so the plasmon can be many eV wide, and another zero could have counted. Its energy hasn't been tested against measurement."], "structure": {"cell": {"a": 3.904, "c": 6.272}, "sites": [["Zr", "1a", 0, 0, 0], ["Pd", "2d", "1/3", "2/3", 0.3586], ["P", "2d", "1/3", "2/3", 0.7585]], "relaxed_in": "r²SCAN", "starting_structure": "a calculated one, made by putting other elements into a structure from the Materials Project or the Crystallography Open Database and relaxing it with the learned potential PET-OMat"}, "values": {"unscreened_plasma_energy_of_free_electrons_eV": 5.75, "least_unscreened_plasma_energy_over_polarisations_eV": 5.54, "polarisation_of_plasmon_and_onset": "along c", "lowest_plasmon_eV": 19.32, "interband_onset_eV": null, "reflectance_percent": {"450 nm": 47, "550 nm": 43, "633 nm": 48, "650 nm": 49}, "permittivity_at_633_nm": {"ε1": 0.26, "ε2": 15}, "dip_in_reflectance": {"wavelength_nm": 570, "reflectance_percent": 42}, "interband_ε2": {"0.5 eV": 28, "0.75 eV": 11, "1 eV": 8.5, "1.25 eV": 11, "1.5 eV": 14, "2 eV": 14, "3 eV": 13, "5 eV": 7.2}, "colour_CIELAB": {"L*": 72, "a*": 3, "b*": -3, "C*": 4}, "sunlight_absorbed_by_an_opaque_piece_percent": 45, "daylight_through_a_10_nm_film_percent": 32, "width_of_hyperbolic_range_eV": 0.0, "absorption_of_a_small_sphere_in_water_um2_per_um3": {"400 to 700 nm": 16, "700 to 1350 nm": 8.8}, "mean_interband_ε2_from_800_to_2500_nm": 12}, "ground_state": {"method": "r²SCAN", "program": "dft", "energy_above_hull_meV_per_atom": 25, "magnetic_order": "none"}, "notes_on_the_results": {"notes": ["The free electrons' plasma energy is 5.75 eV (5.5 across c and 6.2 along c). The plasmon is given for light polarised along c, where the crystal conducts best. That polarisation's ε₁ first rises through zero at 1.51 eV, but with an ε₂ of 9.7 that is too damped to count as a plasmon. The lowest zero that is sharp, or has little loss, is the plasmon at 19.32 eV.", "Up to 8 eV, the mean ε₂ of the transitions between bands has local peaks of 16 at 1.8 eV and 6.9 at 6.5 eV. For light polarised along c, the ε₂ of the transitions between bands is already over 1 at 0.3 eV, the lowest energy that is looked at, so no onset is given. A clear window, in which it stays under 1 just above the plasmon, is looked for only where the plasmon lies under 5 eV.", "At 633 nm, depending on the polarisation, it reflects 51% across c and 43% along c, a contrast of 8 points.", "The absorption of a small sphere of it in water has no strong, clear peak between 0.5 and 5 eV, but rises to 58 μm² per μm³ by 5 eV. The sphere's plasmon needs ε₁ near −3.5 and a small ε₂.", "From 4.64 eV to 6.05 eV, ε₁ is negative for one polarisation and positive for another, and that is the widest of several such stretches. But to count as hyperbolic it has to be larger in size than ε₂ in both, and no such range is 0.05 eV wide. Within that stretch it comes nearest at 5.77 eV, where ε is 1.2 + 5.3i across c and −1.2 + 5.3i along c."]}, "run_times": {"this_property": ["r²SCAN single point with independent-particle optics (5 atoms, 847 k-points, 71 bands, k·p interpolation between the k-points): 38 s on 4 vCPUs (AMD EPYC)."]}}